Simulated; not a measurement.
{"formula": "Ba3AlF9", "space_group": "Pnma", "property": "point defect", "of": {"defect": "V on Al's site"}, "method": {"name": "r²SCAN supercell at one k-point, searched from several starting structures in PBEsol, corrected for its size, and set against HSE06's band edges", "program": "VASP 6.6.1, with our DFT code for the band edges and the permittivity, and pydefect 0.10.1 for the correction", "known_error": "Twenty-nine levels of Ti to Cu, nearly all in tetrahedral semiconductors, were 0.2 eV from measured ones on average, but both in gaps of over 3.5 eV were 0.8 too high; formation energies were 0.5 eV off for Schottky and Frenkel pairs, nearly all in halides, and a like calculation of neutral oxygen vacancies was 0.8 eV off."}, "notes": ["Charges from +2 to −4 were calculated, in a supercell of 104 atoms whose images lie 11.1 Å apart. There, at one mean-value k-point, away from Γ, VASP relaxed 43 defect structures with PBEsol, and then, with r²SCAN, the best at each charge that the defect held. A relaxation stops, often at its first step in the second functional, once it is predicted to gain under 4 meV more in the first or 8 meV in the second, and that gain is counted. One that runs out of steps may have up to 50 meV left. The size correction (after Kumagai and Oba) uses a static permittivity of 8 to 55 by axis.", "Only the nearest neighbours are listed, so longer bonds may be left out.", "The remaining notes are on the crystal's structure and ground state.", "The gap of a halide in r²SCAN is typically 25 to 35% too narrow, by our tests."], "caution": "Some of these results are doubtful; see the notes after them.", "structure": {"cell": {"a": 10.072, "b": 5.543, "c": 14.835}, "sites": [["Ba", "4c", 0.053, 0.25, 0.1015], ["Ba", "4c", 0.1699, 0.25, 0.5429], ["Ba", "4c", 0.2653, 0.25, 0.8202], ["Al", "4c", 0.4788, 0.25, 0.1682], ["F", "4c", 0.1381, 0.25, 0.275], ["F", "4c", 0.3281, 0.25, 0.1011], ["F", "4c", 0.3601, 0.25, 0.6523], ["F", "8d", 0.0458, 0.0179, 0.4071], ["F", "8d", 0.0812, 0.5192, 0.7413], ["F", "8d", 0.1491, 0.0032, 0.9567]], "relaxed_in": "r²SCAN", "starting_structure": "a measured one from the Crystallography Open Database"}, "values": {"stable_charges": null, "transition_levels": null}, "ground_state": {"method": "r²SCAN", "program": "our DFT code", "energy_above_hull_meV_per_atom": 8, "magnetic_order": "none"}, "notes_on_the_results": {"notes": ["The band edges are HSE06's, by our DFT code, 8.9 eV apart. Aligned by the mean electrostatic potential, HSE06's valence-band top lies 1.06 eV below r²SCAN's, and its conduction-band bottom 0.29 eV above r²SCAN's, whose gap is 7.61 eV with the supercell's settings. Unless it is said below, a deep level stays put while those edges move, so its depth changes by that edge's shift.", "The defect's levels aren't settled, since at a charge of +2 and +1 a run didn't finish or didn't settle.", "The study goes on without counting those runs of the defect, so none of the numbers below is settled. That leaves no calculated state at a charge of +1, though one there may be stable. It may lie far lower, so any formation energy below may be far too high, and any charge beyond those that were calculated is a guess. As the Fermi level rises through the gap, the defect's charge goes from +2 to 0, then −1, then −4. (+2/0) isn't settled: at a charge of +1, a state that holds its electron may be missing. Whatever that state's energy, the charges +2 and 0 cross 2.42 eV above the valence-band top and 6.53 eV below the conduction-band bottom. The charge of 0 may not be stable at all, since the state at a charge of +1 may lie lower. (0/−1) lies 5.74 eV above the valence-band top and 3.21 eV below the conduction-band bottom. (−1/−4) lies 8.38 eV above the valence-band top and 0.57 eV below the conduction-band bottom. It takes more than one electron at once (negative U), and there the charge −2 lies 0.10 eV higher and −3 lies 0.08 eV higher.", "At a charge of +2, it has 6 F at 1.77 to 1.82 Å, where Al had 6 F at 1.78 to 1.83 Å. At a charge of 0, with two unpaired electrons and 97% of the atoms' spin on one V, it has 6 F at 1.91 to 1.97 Å, where Al had 6 F at 1.78 to 1.83 Å. At a charge of −1, with three unpaired electrons and 97% of the atoms' spin on one V, it has 6 F at 2.02 to 2.07 Å, where Al had 6 F at 1.78 to 1.83 Å. At a charge of −4, with four unpaired electrons and 87% of the atoms' spin on one V, it has 5 F at 2.04 to 2.37 Å, where Al had 6 F at 1.78 to 1.83 Å (of which 1 F is now 3.07 Å away), and lies 0.3 Å off the site, and one F atom has moved 2.4 Å off its site.", "Formation energy, not settled: 0.16 eV with the Fermi level in mid-gap (−4.68 eV at the valence-band top and −4.75 eV at the conduction-band bottom), under the conditions of growth that favour the defect most, with chemical potentials, counted from the elements at 0 K, of −4.63 eV for V and −7.17 eV for Al, in equilibrium with solid BaF₂ from the Materials Project, solid Ba₃Al₂F₁₂ from the Materials Project and solid BaVF₅ (structure by analogy). Where the energy is below zero, the defect would form until it had moved the Fermi level. These energies put the crystal 8 meV per atom above its competing phases of other formulas, which is within the functional's error, so it is taken as level with them, which narrows the chemical potentials' range or fixes them.", "At a charge of −1 the defect can capture a hole from the valence-band top, which frees 5.74 eV. Its luminescence isn't settled, since its levels aren't, so these numbers are only for information. The atoms then move, by 3.4 amu^½ Å in mass-weighted distance, and give 1.80 eV to phonons, so the emission peaks at 3.93 eV. Of that relaxation, 0.66 eV is the correction for the cell's size, mostly for the ions' polarisation beyond it. The motion and its forces are only those within the cell. By the forces that set off that motion, the phonons' mean energy is 52 meV, and so the Huang–Rhys factor is 35. That makes the band 0.72 eV wide at half its height in the cold, and 0.83 eV at 300 K. The two states' parabolas cross 2.1 eV up, which is the classical barrier to capture without light. Any error in HSE06's gap passes into these energies.", "At a charge of +2, +1 and −1 at least one starting structure didn't settle, or rearranged the whole cell, and is left out. Where V has a partly filled d or f shell, its levels are less sure, since r²SCAN misplaces such a shell. Not every starting structure settled in the search for a distortion that traps an electron at a charge of +2, so a lower state at a charge of +1 may have been missed.", "These further numbers aren't settled. At a charge of +1 the search for a trapped electron found one that is bound by 8.13 eV, but its level reached the gap's other edge, where this method can't follow it. The distortion that traps the electron costs 0.38 eV, so that its light would peak at 0.44 eV. With a calculated band mass of 0.49 free-electron masses, a hydrogen-like model would bind the electron at a charge of +1 by roughly 0.11 eV."]}, "run_times": {"this_property": ["Our DFT code, r²SCAN single point (52 atoms, 12 k-points): 26 s on 4 vCPUs (AMD EPYC).", "Our DFT code, HSE06 single point (52 atoms, 8 k-points): 2.5 min on 32 vCPUs (AMD EPYC).", "Our DFT code, r²SCAN single point with band energies (52 atoms, 30 k-points, bands at 4 k-points): 21 s on 16 vCPUs (AMD EPYC).", "Our DFT code, r²SCAN DFPT Γ-point phonons, permittivity and Born charges with their ground state (52 atoms, 12 k-points, further k-points of its own for the field's response): 3.6 min on 16 vCPUs (AMD EPYC).", "pydefect, finite-size charge corrections, 43 runs: 2 to 5 s each on 4 vCPUs, summing to 1.9 min.", "Its runs, timed or not, include those on the perfect crystal, and any on an element, but not those behind its hull of competing phases."]}}